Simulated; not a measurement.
{"formula": "CeB6", "space_group": "Pm-3m", "property": "the thermal expansion, the Grüneisen parameter, and the volume and bulk modulus when warm", "method": {"name": "quasi-harmonic phonons, starting from the crystal as relaxed in r²SCAN", "program": "The DFT code; the learned potential PET-OMat", "settings": {"functional": "r2SCAN", "axes": false}, "run_in": "r²SCAN", "in_general": "Phonons at a few wavevectors are calculated with the crystal pulled and pushed, after relaxing it in the chosen functional. Grüneisen's relation gives the expansion, at the volume of 0 K. Further anharmonicity and magnetic disorder are left out. For 50 simple crystals at 300 K, PBEsol and r²SCAN were typically 5–10% off measurement, and one time in ten a quarter off (Adachi, 2009; Corruccini and Gniewek, 1961; others). The DFT code gives the forces and stresses. Our own scripts take the compliance and the phonons by finite differences, and sum over the modes. Learned potentials, on structures that they relaxed, usually guide the choice of wavevectors and swelling."}, "values": {"mean_linear_thermal_expansion_at_300_K_by_r²SCAN_in_10⁻⁶/K": null, "mean_linear_thermal_expansion_from_300_to_1000_K_by_r²SCAN_in_10⁻⁶/K": null, "mean_Grüneisen_parameter_at_300_K_by_r²SCAN": null, "thermal_pressure_coefficient_at_300_K_by_r²SCAN_in_MPa/K": null, "Reuss_bulk_modulus_at_300_K_by_r²SCAN_in_GPa": null, "heat_capacity_at_constant_pressure_at_300_K_by_r²SCAN_in_J/(K·mol_of_atoms)": null, "volume_at_300_K_with_vibrations_by_r²SCAN_in_Å³_per_atom": null, "mean_linear_thermal_expansion_at_300_K_in_the_full_quasi-harmonic_approximation_by_r²SCAN_in_10⁻⁶/K": null, "share_of_the_positive_part_of_the_expansion_at_300_K_that_modes_with_a_negative_Grüneisen_parameter_cancel_by_r²SCAN_in_%": null}, "structure": {"cell": {"a": 4.127}, "sites": [["Ce", "1a", 0, 0, 0], ["B", "6f", 0.1993, 0.5, 0.5]], "relaxed_in": "r²SCAN", "starting_structure": "a measured one from the Crystallography Open Database"}, "notes_on_the_results": {"notes": ["Thermal expansion, quasi-harmonic to first order, in the DFT code with r²SCAN. The expansion isn't settled, since in at least one of its runs a moment ended 2.0 μB from its value in the relaxed crystal, because either the moments are delicate or that run settled in another magnetic state."]}, "run_times": {"this_calculation": ["The learned potential PET-OMat, relaxation, and quasi-harmonic phonons in supercells (7-atom unit cell): 70 s on 4 vCPUs (AMD EPYC).", "r²SCAN single point, 20 runs (spin-polarised): from 18 s (14 atoms, 576 k-points) to 33 min (28 atoms, 96 k-points) on 16 vCPUs, summing to 2.4 h.", "r²SCAN single point, with its SCF unconverged (28 atoms, 96 k-points, spin-polarised): 12 min on 16 vCPUs (AMD EPYC).", "Together these used 42 vCPU-hours."]}}